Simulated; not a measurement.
{"material": "amorphous SiO₂/largely crystalline HfO₂ with an oxide layer of 50% Sc and 50% V", "family": "dipole layers between amorphous silica and largely crystalline hafnia", "design": {"dopant": "Sc", "codopant": "V", "share": 50}, "added_cations_1e14_per_cm2": {"Sc": 3.63, "V": 3.63}, "method": "Learned potentials made this structure. NEP89 quenched the two films, and PET-MAD relaxed them, and then, with every mass set to 25 u, melted the middle of the stack at 5000 K, held it at 3200 K for 4.5 ps, cooled it to 1400 K in 9 ps and then to 100 K, and relaxed it. r²SCAN at 500 eV (PAW, Γ point, dipole correction) then relaxed it for up to 12 steps, towards 0.12 eV/Å. Atoms tagged 0 stayed where the potentials put them, and those tagged 2 moved as one body. The undoped stacks' and crystalline oxides' values were calculated beforehand in the DFT code, with the same PAW files. A threshold shift is the vacuum step of a blank, which is the same stack with a layer of HfO₂, less this stack's.", "check_against_measurements": "This method missed its check: for six elements, differences between mean shifts were 0.32 V off, where 0.25 was allowed and predicting no change gives 0.44. That supports a large change's direction, and not its size. The other quantities are unchecked. Measured with Sc alone, in other stacks: −0.05 V for a whole film of its oxide, with fixed charge taken out (Adachi et al., ECS Transactions 11(4), 157, 2007). No measured shift was compared for V.", "limits": "There is no silicon channel, gate metal or fixed charge, and the layer was put at the interface by hand. The potentials have no explicit long-range electrostatics. PET-MAD's energies favour large dipoles more than r²SCAN's do, so it probably exaggerates differences between layers. The slab's free faces can set its gap. The melt's height is fixed by an assumed volume for each oxide, which the added thickness mostly repeats.", "note": "This is one small glass. Its step scatters from glass to glass by 0.6 to 1.2 V, depending on the layer, so only the mean of many is a prediction. A state's shares are as the DFT code divides it among the atoms, and another division would give other shares.", "zero_of_the_shifts": "The blank only adds HfO₂ to HfO₂, which should shift nothing, yet its vacuum step lies 0.26 ± 0.05 V from that of the stack with no layer, for an unknown cause. So the zero of these shifts is unsure by about that much, and those from the blank were mostly more negative than the measured ones. This layer's mean shift is negative from the blank and positive from the stack with no layer, so the calculation doesn't show which way it moves a threshold.", "threshold_shift_of_all_cells_V": {"mean": -0.174, "standard_error": 0.071, "cells": 126, "mean_from_the_stack_with_no_layer": 0.092}, "r2SCAN": {"vacuum_step_hafnia_less_silica_eV": -0.904, "slab_gap_eV": 1.645, "highest_filled_state_shares": {"Si": 0.0, "O": 0.94, "Hf": 0.06, "Sc": 0.0, "V": 0.0}, "lowest_empty_state_shares": {"Si": 0.0, "O": 0.25, "Hf": 0.04, "Sc": 0.01, "V": 0.71}, "threshold_shift_V": -0.256, "largest_force_left_eV_per_angstrom": 0.079, "dopants": {"Sc": {"effective_coordination_number": 4.56, "oxygen_bond_angstrom": 2.048, "share_of_its_oxygens_on_Si": 0.39, "share_of_its_oxygens_on_Hf": 0.39}, "V": {"effective_coordination_number": 3.91, "oxygen_bond_angstrom": 1.72, "share_of_its_oxygens_on_Si": 0.12, "share_of_its_oxygens_on_Hf": 0.65}}, "Si_O_Si_bridges": 42, "oxygens_on_one_Si": 12, "O_O_bonds": 0}, "structure_from_the_learned_potentials": {"cell_angstrom": [10.5, 10.5, 30.0], "elements": "Si Si O O Si O Si O Si Si O O O O O O Si O O Si O O Si O O O O O Si O O O O Si O O Si Si O O Si O Si Si O O Si Si O O O O O O Si O O O O O O O Si O O Si O Si Si O O Si O O O O O O Hf O Hf O O O Hf O O O O O O O Hf O O Hf O O O Hf O Hf Hf Hf Hf O Hf O Hf Hf O Hf O O O O O Hf O O Hf Hf O O Hf Hf O O O O O O O O O Hf Hf O O O Hf O Hf Hf O O O O O O O O Sc O O Sc O V O V V O O Sc V O O Sc", "tags": "010100001110000111011110010011111110011000011100010101100011100111101110222111122111211111221222111121221221211221212112212121111211122211211112111111111111111111111111", "positions_angstrom": [[4.026, 0.804, 6.35], [3.93, 1.212, 19.665], [7.85, 9.579, 5.504], [8.253, 5.695, 10.004], [6.425, 9.243, 6.262], [7.815, 1.216, 8.718], [9.622, 6.257, 6.179], [5.628, 2.714, 8.998], [5.352, 7.577, 11.321], [2.548, 4.106, 11.808], [9.323, 4.461, 12.144], [0.784, 2.546, 5.659], [5.471, 4.987, 5.71], [0.204, 5.222, 5.479], [9.85, 6.064, 7.798], [6.394, 7.416, 10.098], [6.913, 2.066, 9.756], [1.665, 9.681, 9.422], [6.724, 6.075, 7.771], [6.821, 6.059, 9.377], [10.334, 4.301, 9.787], [3.598, 3.904, 10.566], [2.052, 1.434, 11.483], [9.876, 7.841, 5.832], [8.093, 5.905, 5.67], [5.298, 9.204, 11.38], [2.8, 4.302, 5.598], [1.184, 4.244, 7.672], [6.98, 6.813, 14.029], [6.311, 1.134, 10.937], [1.577, 6.388, 9.277], [2.37, 1.614, 9.869], [5.771, 1.965, 13.676], [4.676, 3.99, 9.33], [5.733, 5.024, 9.934], [3.598, 0.368, 7.884], [8.024, 10.09, 8.628], [2.344, 6.765, 10.687], [5.895, 6.97, 12.759], [4.524, 2.376, 6.194], [1.084, 0.961, 5.962], [5.212, 10.276, 5.878], [9.383, 9.387, 6.074], [8.942, 4.359, 10.617], [8.082, 3.256, 14.762], [3.309, 1.187, 12.422], [1.238, 4.073, 6.06], [2.177, 0.593, 8.672], [4.113, 4.438, 7.851], [5.397, 10.244, 15.178], [6.049, 7.687, 5.863], [3.948, 6.926, 10.786], [2.629, 0.649, 5.482], [7.792, 9.673, 10.202], [6.839, 9.816, 14.454], [6.734, 9.429, 7.864], [9.28, 9.691, 7.679], [1.032, 0.646, 7.55], [7.929, 3.141, 10.37], [1.46, 2.912, 11.8], [10.01, 8.597, 11.061], [10.432, 10.447, 5.381], [4.257, 4.004, 6.294], [1.826, 5.538, 11.599], [2.995, 4.247, 13.4], [6.665, 10.107, 11.318], [1.106, 7.112, 17.213], [0.467, 5.274, 8.692], [0.918, 9.33, 10.824], [3.976, 10.284, 20.393], [1.816, 8.085, 11.491], [6.55, 6.152, 6.177], [5.485, 9.815, 23.807], [7.951, 8.396, 22.464], [2.935, 9.938, 23.92], [1.07, 3.095, 20.328], [3.025, 8.86, 18.209], [0.211, 1.133, 21.89], [2.265, 2.805, 17.275], [10.458, 9.966, 23.963], [9.787, 1.392, 23.61], [7.322, 10.17, 20.286], [0.273, 8.19, 21.988], [2.163, 4.747, 16.265], [9.554, 4.729, 23.478], [2.464, 9.999, 14.647], [7.811, 0.479, 15.161], [0.39, 2.079, 17.582], [9.131, 2.304, 20.016], [0.066, 5.044, 21.726], [3.046, 6.596, 23.848], [7.975, 4.544, 22.294], [7.411, 1.413, 19.12], [0.55, 3.055, 23.757], [8.42, 6.421, 23.938], [6.706, 10.0, 22.237], [8.499, 6.645, 13.41], [6.573, 3.044, 19.816], [5.368, 5.009, 21.747], [9.835, 4.174, 20.001], [5.515, 1.34, 22.002], [3.826, 8.337, 20.028], [4.19, 8.278, 23.359], [1.88, 3.051, 22.231], [9.42, 0.838, 16.768], [2.703, 8.305, 21.944], [1.591, 10.002, 22.314], [9.614, 7.871, 18.818], [4.242, 1.092, 23.611], [0.462, 1.25, 19.67], [4.409, 6.317, 19.378], [9.612, 8.071, 23.515], [0.36, 6.481, 23.819], [5.282, 8.308, 21.636], [2.78, 4.843, 22.004], [2.01, 7.111, 19.83], [5.768, 1.782, 24.619], [5.003, 4.202, 19.864], [9.606, 0.113, 18.668], [8.637, 3.001, 24.319], [6.916, 6.37, 22.421], [7.679, 8.413, 19.23], [8.026, 0.911, 22.889], [0.704, 5.966, 14.036], [4.309, 4.979, 23.513], [9.816, 6.219, 17.63], [3.333, 4.131, 18.439], [8.157, 2.318, 17.377], [10.498, 0.885, 14.961], [3.466, 3.056, 23.682], [5.566, 8.434, 18.731], [7.322, 6.918, 20.448], [8.594, 4.842, 18.546], [5.538, 6.808, 23.795], [2.72, 1.187, 22.09], [1.673, 6.506, 22.25], [7.469, 4.317, 16.687], [0.423, 9.662, 16.713], [5.998, 4.334, 24.299], [2.531, 1.34, 18.771], [1.024, 8.781, 18.497], [0.635, 5.058, 18.653], [2.573, 5.993, 18.131], [6.827, 2.849, 23.38], [3.159, 1.966, 15.834], [0.013, 8.77, 14.039], [5.976, 2.829, 16.16], [6.73, 5.604, 15.076], [3.948, 2.636, 20.444], [7.163, 10.002, 12.872], [1.24, 9.929, 20.195], [4.347, 6.748, 16.844], [5.366, 9.993, 17.35], [0.557, 3.496, 14.551], [9.19, 5.267, 16.038], [10.215, 7.442, 12.657], [7.295, 7.094, 17.545], [1.689, 4.67, 14.569], [7.024, 8.263, 14.83], [5.607, 6.634, 17.916], [6.826, 2.101, 14.919], [0.97, 0.227, 11.669], [5.948, 4.89, 18.007], [3.873, 0.99, 14.274], [0.835, 9.914, 14.984], [7.284, 10.199, 17.661], [5.193, 1.089, 18.574], [9.346, 4.74, 14.033]]}, "structure_after_r2SCAN": {"cell_angstrom": [10.5, 10.5, 30.0], "elements": "Si Si O O Si O Si O Si Si O O O O O O Si O O Si O O Si O O O O O Si O O O O Si O O Si Si O O Si O Si Si O O Si Si O O O O O O Si O O O O O O O Si O O Si O Si Si O O Si O O O O O O Hf O Hf O O O Hf O O O O O O O Hf O O Hf O O O Hf O Hf Hf Hf Hf O Hf O Hf Hf O Hf O O O O O Hf O O Hf Hf O O Hf Hf O O O O O O O O O Hf Hf O O O Hf O Hf Hf O O O O O O O O Sc O O Sc O V O V V O O Sc V O O Sc", "tags": "010100001110000111011110010011111110011000011100010101100011100111101110222111122111211111221222111121221221211221212112212121111211122211211112111111111111111111111111", "positions_angstrom": [[4.026, 0.804, 6.35], [3.921, 1.637, 19.536], [7.85, 9.579, 5.504], [8.232, 5.755, 9.991], [6.425, 9.243, 6.262], [7.815, 1.216, 8.718], [9.622, 6.257, 6.179], [5.628, 2.714, 8.998], [5.311, 7.677, 11.276], [2.584, 4.133, 11.772], [9.339, 4.594, 12.103], [0.784, 2.546, 5.659], [5.471, 4.987, 5.71], [0.204, 5.222, 5.479], [9.85, 6.064, 7.798], [6.345, 7.464, 10.058], [6.932, 2.102, 9.739], [1.736, 9.688, 9.438], [6.724, 6.075, 7.771], [6.794, 6.097, 9.373], [10.322, 4.309, 9.776], [3.609, 3.898, 10.534], [2.106, 1.503, 11.436], [9.876, 7.841, 5.832], [8.093, 5.905, 5.67], [5.267, 9.301, 11.326], [2.8, 4.302, 5.598], [1.184, 4.244, 7.672], [6.94, 7.02, 13.981], [6.317, 1.207, 10.927], [1.554, 6.416, 9.252], [2.301, 1.681, 9.812], [5.792, 2.217, 13.606], [4.693, 3.995, 9.316], [5.719, 5.051, 9.934], [3.598, 0.368, 7.884], [8.024, 10.09, 8.628], [2.31, 6.792, 10.661], [5.849, 7.115, 12.724], [4.524, 2.376, 6.194], [1.084, 0.961, 5.962], [5.212, 10.276, 5.878], [9.383, 9.387, 6.074], [8.931, 4.422, 10.594], [8.077, 3.534, 14.642], [3.44, 1.332, 12.275], [1.238, 4.073, 6.06], [2.177, 0.593, 8.672], [4.113, 4.438, 7.851], [5.386, 10.491, 15.094], [6.049, 7.687, 5.863], [3.904, 7.021, 10.761], [2.629, 0.649, 5.482], [7.764, 9.692, 10.199], [6.836, 10.037, 14.414], [6.734, 9.429, 7.864], [9.28, 9.691, 7.679], [1.032, 0.646, 7.55], [7.939, 3.188, 10.348], [1.485, 2.951, 11.826], [9.988, 8.778, 10.989], [10.432, 10.447, 5.381], [4.257, 4.004, 6.294], [1.831, 5.535, 11.537], [3.083, 4.364, 13.332], [6.645, 10.181, 11.288], [1.159, 7.502, 17.009], [0.467, 5.274, 8.692], [0.949, 9.395, 10.82], [3.977, 10.699, 20.25], [1.727, 8.076, 11.488], [6.55, 6.152, 6.177], [5.486, 10.241, 23.61], [7.952, 8.822, 22.268], [2.936, 10.365, 23.724], [1.057, 3.497, 20.133], [3.082, 9.384, 18.018], [0.211, 1.56, 21.69], [2.311, 3.165, 17.109], [10.459, 10.392, 23.766], [9.788, 1.818, 23.414], [7.382, 10.594, 20.115], [0.271, 8.605, 21.792], [2.272, 5.114, 16.087], [9.555, 5.156, 23.281], [2.454, 10.275, 14.453], [7.808, 0.73, 15.063], [0.418, 2.492, 17.366], [9.125, 2.694, 19.769], [0.074, 5.457, 21.525], [3.047, 7.022, 23.651], [7.976, 4.97, 22.097], [7.364, 1.785, 18.896], [0.551, 3.481, 23.56], [8.42, 6.848, 23.741], [6.707, 10.426, 22.04], [8.443, 6.791, 13.35], [6.572, 3.45, 19.573], [5.383, 5.419, 21.558], [9.838, 4.569, 19.806], [5.515, 1.766, 21.805], [3.828, 8.757, 19.85], [4.191, 8.704, 23.162], [1.881, 3.477, 22.034], [9.525, 1.244, 16.541], [2.704, 8.731, 21.748], [1.592, 10.428, 22.117], [9.633, 8.257, 18.572], [4.243, 1.518, 23.414], [0.448, 1.646, 19.489], [4.38, 6.716, 19.208], [9.613, 8.497, 23.318], [0.36, 6.908, 23.622], [5.283, 8.719, 21.449], [2.781, 5.269, 21.807], [2.003, 7.58, 19.583], [5.768, 2.208, 24.422], [5.008, 4.614, 19.686], [9.664, 0.462, 18.414], [8.638, 3.428, 24.122], [6.917, 6.796, 22.224], [7.705, 8.858, 19.015], [8.026, 1.338, 22.693], [0.748, 6.22, 13.888], [4.31, 5.405, 23.316], [9.858, 6.6, 17.419], [3.354, 4.514, 18.264], [8.178, 2.637, 17.164], [10.497, 1.191, 14.686], [3.467, 3.482, 23.485], [5.564, 8.802, 18.614], [7.344, 7.358, 20.246], [8.61, 5.245, 18.352], [5.539, 7.234, 23.598], [2.721, 1.613, 21.893], [1.674, 6.932, 22.053], [7.45, 4.658, 16.578], [0.449, 10.031, 16.482], [5.999, 4.761, 24.102], [2.519, 1.76, 18.642], [1.039, 9.18, 18.304], [0.66, 5.448, 18.453], [2.606, 6.372, 17.945], [6.828, 3.275, 23.183], [3.208, 2.224, 15.729], [-0.03, 8.996, 13.908], [5.962, 3.141, 16.065], [6.634, 5.864, 15.065], [3.939, 3.072, 20.296], [7.155, 10.138, 12.828], [1.232, 10.33, 20.007], [4.358, 7.183, 16.681], [5.202, 10.337, 17.255], [0.648, 3.781, 14.525], [9.155, 5.615, 15.874], [10.122, 7.62, 12.58], [7.272, 7.526, 17.362], [1.779, 4.965, 14.429], [7.012, 8.478, 14.763], [5.625, 7.054, 17.75], [6.832, 2.376, 14.857], [1.081, 0.265, 11.695], [5.942, 5.312, 17.862], [3.91, 1.239, 14.162], [0.818, 10.206, 14.75], [7.152, 10.528, 17.549], [5.158, 1.505, 18.429], [9.419, 4.922, 13.972]]}, "run_times": ["melt and quench of 2 cells with the learned potential PET-MAD, 64 runs (168 atoms): 1,994 to 5,073 s each on 4 vCPUs (AMD EPYC, Intel Xeon).", "r²SCAN relaxation, 128 runs (168 atoms): 128 to 999 s each on 16 vCPUs (AMD EPYC, Intel Xeon).", "HSE06 single point, 4 runs (168 atoms): 721 to 1,553 s each on 16 vCPUs (AMD EPYC, Intel Xeon)."]}